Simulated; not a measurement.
{"film": "amorphous Ga–Zn oxide (Ga:Zn = 5:1)", "defect": "one added H", "method": "Plane-wave PAW DFT in VASP 6.6.1, with the potentials In_d, Ga_d_GW, Zn, O and H, at 450 eV, in a periodic amorphous cell of about 72 metal atoms, made self-consistent at the one k-point (¼, ¼, ¼). Each run begins with a rough one in PBEsol, which in a charged cell gives a BRMIX warning, as it starts from neutral atoms. Every run is a single point at a structure that r²SCAN relaxed in our DFT code, in a cell that a learned potential had quenched. A defect's structure is a minimum from a search about one site. It needn't be the lowest there, nor its charge the stable one. The cell has one defect for about 100 O, and a uniform background cancels any charge. Its O are matched to the perfect film's by the least movement, which also names any vacant site, and a distance from the defect is from the nearest of that site and its H. r²SCAN and LAK are meta-GGAs, and HSE06 is a screened hybrid. A quadrupole coupling, as NMR sees it, is C_Q = eQV_zz/h, where V_zz is the largest principal value in size of the electric field gradient at the nucleus, with the atoms at rest and no spin. η is that tensor's asymmetry, from 0 to 1, and near 1 the sign of C_Q means little. Q is 2.85783 for ²H, −25.58 for ¹⁷O, 772 for ¹¹⁵In, 107 for ⁷¹Ga and 122 for ⁶⁷Zn, in mb (Pyykkö, Mol. Phys. 116, 1328, 2018), the last good to 8%. The cores are frozen, so their polarisation is left out. The atoms described are any H, any hydroxyl's O, the nearest metal to any H on metal and, where electrons are trapped, the nearby metal or pair of metals whose spheres gain most s electrons in r²SCAN. Beside an H, those must also match the metals that hold the electrons in our DFT code. If that leaves no O or no metal, the most changed one is added, which is that within 4 Å whose 1s level the defect moves most, up or down. In, Ga and Zn count as bonded to O within 2.65, 2.35 and 2.5 Å, and to H within 2.45, 2.2 and 2.25, and H to O within 1.3.", "film's_making": "The film is modelled by 8 cubic, periodic and stoichiometric cells of 174 atoms, with no surface and no hydrogen of their own. A learned potential cooled each from a melt, at 10 K/ps from 1,900 to 700 K, at no pressure. r²SCAN relaxed the cells to zero pressure, though a cube keeps a shear stress of about 1 GPa, and aged them: it put a vacancy (neutral, and +2) or a proton at each O, or a hydride beside each metal atom, relaxed, undid that and relaxed again, and kept any form that was over 0.04 eV lower with no O–O or metal–metal bond. A wider search can still find lower ones. A sputtered or ALD film isn't made so, and its structure may differ.", "known_errors": "Against PySCF's r²SCAN with all electrons in 11 small molecules, the gradients at In, Ga and Zn were on average 10 to 12% too small with the usual potentials, and 2 to 4% with semicore ones, which free the next s and p shells. With either they were about 4% too small at O, and 3% too large at H. In four cells of amorphous InGaZnO₄, semicore potentials raised In's by 10%, Ga's by 9% and Zn's by 4%. No value here is corrected for that. In five defects' cells with the usual potentials, a cutoff of 600 eV or four k-points moved an element's in r²SCAN by under 1% on average. No larger cell was tried, and no second code has repeated a film.", "lab_check": "Against seven measured couplings of Zn, Ga and O in crystalline oxides and hydroxides, r²SCAN's median miss was 20%, which misses our bar of 15%, LAK's 20% and HSE06's 18%. r²SCAN's were 20 to 26% too small at three Ga, 43% at the one Zn, and up to 17% too large at three O. With semicore potentials, which we tried afterwards, its median miss was 18%. We found none at In or H, or in a film.", "series": "Quadrupole couplings: added H atoms in amorphous Ga–Zn oxide (Ga:Zn = 5:1)", "cell": {"name": "cell 2, site 115", "atoms_with_no_defect": "Ga60 Zn12 O102", "side_Å": 12.89, "film's_density_g/cm³": 5.2}, "charge": "−1", "hydrogen_is": "a hydroxyl", "atoms_within_4_Å_of_the_defect_or_described_below,_by_their_numbers_in_this_cell,_xyz_in_Å": "H 174: 0.00 0.00 0.00; O 134: 0.12 0.78 0.56; O 115: -0.04 -1.68 1.07; Ga 40: 0.25 -0.15 2.28; O 92: -1.81 -0.99 -1.11; Ga 57: 0.83 2.16 -0.66; Ga 42: -2.15 0.88 -0.66; O 157: -0.70 1.68 -1.69; O 75: 2.54 1.28 -0.29; Ga 19: -1.45 -2.49 -0.04; Ga 48: 1.45 -2.59 0.51; O 105: 0.28 -1.33 -2.92; Ga 38: -2.71 0.56 1.66; O 72: -1.45 0.09 2.97; Ga 29: 3.15 -0.26 -1.07; O 100: 1.32 1.30 2.78; O 79: 2.54 -2.00 -0.85; Zn 68: 2.87 0.92 1.60; Ga 14: -1.56 -1.04 -2.95; O 106: 0.12 -3.46 -0.78; O 78: 2.99 -1.10 1.82; O 143: 0.51 3.69 0.39; O 164: -2.72 -2.56 1.36", "about_this_form": ["Its H is bonded as at charge +1, and metals nearby trap the two further electrons. Except in Ga-rich films with no In, such forms nearly always lie over their site's form at +1 in HSE06, even with the Fermi level at the conduction edge."], "nuclei": [{"nucleus": "²H of atom 174", "is": "a hydroxyl's H", "neighbours_(and_how_many_O_each_metal_has)": "nearest O at 0.969 and 1.99 Å; its O has Ga at 1.96 Å (5 O), Ga at 1.98 Å (5 O)", "C_Q_MHz": {"r²SCAN": 0.279, "LAK": 0.278, "HSE06": 0.282}, "η": {"r²SCAN": 0.04, "LAK": 0.05, "HSE06": 0.04}}, {"nucleus": "¹⁷O of atom 134", "is": "a hydroxyl's O", "neighbours_(and_how_many_O_each_metal_has)": "Ga at 1.96 Å (5 O), Ga at 1.98 Å (5 O); H at 0.969 Å", "from_the_defect_Å": 0.97, "in_the_perfect_film": "Ga at 1.83 Å (4 O), Ga at 1.87 Å (5 O), Zn at 2.07 Å (5 O)", "moved_from_there_Å": 1.64, "in_the_perfect_film_in_r²SCAN": {"C_Q_MHz": 5.04, "η": 0.15}, "C_Q_MHz": {"r²SCAN": 6.41, "LAK": -6.58, "HSE06": 6.5}, "η": {"r²SCAN": 0.94, "LAK": 0.96, "HSE06": 0.91}}, {"nucleus": "⁷¹Ga of atom 38", "is": "a metal with a share of the trapped electrons", "neighbours": "O at 1.88, 1.92 and 1.94 Å; nearest metal Ga at 2.41 Å", "from_the_defect_Å": 3.23, "in_the_perfect_film": "O at 1.84, 1.86, 1.87, 2.00 and 2.08 Å; nearest metal Ga at 2.97 Å", "moved_from_there_Å": 0.66, "s_electrons_gained_in_r²SCAN": 0.16, "in_the_perfect_film_in_r²SCAN": {"C_Q_MHz": -24.2, "η": 0.26}, "C_Q_MHz": {"r²SCAN": 33.8, "LAK": 34.6, "HSE06": 34.8}, "η": {"r²SCAN": 0.94, "LAK": 0.98, "HSE06": 0.96}}, {"nucleus": "⁷¹Ga of atom 42", "is": "a metal with a share of the trapped electrons", "neighbours": "O at 1.84, 1.95 and 1.95 Å; nearest metal Ga at 2.41 Å", "from_the_defect_Å": 2.42, "in_the_perfect_film": "O at 1.79, 1.83, 1.85 and 1.86 Å; nearest metal Ga at 2.99 Å", "moved_from_there_Å": 0.35, "s_electrons_gained_in_r²SCAN": 0.07, "in_the_perfect_film_in_r²SCAN": {"C_Q_MHz": -14.8, "η": 0.43}, "C_Q_MHz": {"r²SCAN": -24.2, "LAK": -25.5, "HSE06": -25.4}, "η": {"r²SCAN": 0.86, "LAK": 0.81, "HSE06": 0.85}}], "other_atoms_within_4_Å": {"columns": "the atom (and its neighbours), its distance from the defect in Å, C_Q in MHz in the perfect film in r²SCAN, the same here in r²SCAN, LAK and HSE06, and η here in r²SCAN", "rows": ["O 115 (Ga3) 1.99 6.02 5.34 5.06 5.52 0.27", "Ga 40 (5 O, was 4 O) 2.30 14.2 12.4 12.5 12.8 0.36", "O 92 (Ga3) 2.34 5.59 5.64 5.31 5.78 0.47", "Ga 57 (5 O, was 4 O) 2.41 14.1 9.2 9.2 9.5 0.75", "O 157 (Ga2Zn) 2.48 5.52 5.10 4.75 5.30 0.54", "O 75 (Ga2Zn) 2.86 5.53 4.84 4.63 4.94 0.35", "Ga 19 (5 O, was 4 O) 2.88 -24.0 -8.7 -8.7 -8.7 0.87", "Ga 48 (4 O) 3.01 -16.9 34.9 35.3 35.9 0.26", "O 105 (Ga2Zn) 3.22 5.46 5.29 4.96 5.46 0.43", "O 72 (Ga4) 3.31 2.72 2.83 2.65 2.98 0.97", "Ga 29 (4 O) 3.33 9.5 17.5 17.5 18.1 0.49", "O 100 (Ga2Zn, was Ga2Zn2) 3.34 -4.60 -5.33 -5.03 -5.53 0.61", "O 79 (Ga3Zn) 3.35 3.56 4.58 4.43 4.66 0.66", "Zn 68 (4 O) 3.41 -24.8 -17.3 -17.4 -17.8 0.44", "Ga 14 (4 O) 3.50 26.9 34.0 33.9 34.9 0.13", "O 106 (Ga3Zn, was Ga2Zn) 3.55 5.00 2.25 2.16 2.35 0.52", "O 78 (GaZn2, was Ga2Zn) 3.67 2.95 3.55 3.41 3.65 0.41", "O 143 (Ga2Zn) 3.74 5.53 5.01 4.57 5.27 0.34", "O 164 (Ga3, was Ga4) 3.98 2.76 6.01 5.72 6.14 0.42"]}, "run_times": ["r²SCAN ground state, with core levels and field gradients, in VASP, 2 runs (174 to 175 atoms): 493 to 1,267 s each on 16 vCPUs (Intel Xeon).", "LAK ground state, with core levels and field gradients, in VASP (175 atoms): 498 s on 16 vCPUs (Intel Xeon).", "HSE06 ground state, with core levels and field gradients, in VASP (175 atoms): 4,791 s on 16 vCPUs (AMD EPYC)."]}